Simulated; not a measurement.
{"formula": "Pd4Te3Br4", "space_group": "P-1", "property": "electric field gradients and quadrupole couplings", "method": {"name": "r²SCAN+rVV10", "program": "dft", "known_error": "In our tests on 74 crystals, 83 quadrupole couplings of various elements lay typically 10% from the measured ones, and within 25% four times in five, though small ones can be far off."}, "notes": ["The gradients are for atoms at rest. Vzz is the tensor's principal value of largest size. A coupling is the size of eQVzz/h, for the isotope's tabulated quadrupole moment Q (Stone, IAEA, INDC(NDS)-0833, 2021). A site's number counts its element's sites in the structure's order.", "Spin–orbit coupling is left out, which can move the gradients at and beside Te. In our tests it moved some heavy elements' by next to nothing, and Bi's in Bi₂Se₃ by over half."], "caution": "Some of these results are doubtful; see the notes after them.", "structure": {"cell": {"a": 8.488, "b": 8.473, "c": 8.669, "alpha": 73.03, "beta": 82.74, "gamma": 88.79}, "sites": [["Pd", "2i", 0.0151, 0.0804, 0.2014], ["Pd", "2i", 0.059, 0.2884, 0.4969], ["Pd", "2i", 0.2829, 0.9184, 0.5111], ["Pd", "2i", 0.4257, 0.3139, 0.1636], ["Te", "2i", 0.1187, 0.3628, 0.1909], ["Te", "2i", 0.3085, 0.0205, 0.2026], ["Te", "2i", 0.352, 0.218, 0.4783], ["Br", "2i", 0.0452, 0.2108, 0.8046], ["Br", "2i", 0.2291, 0.627, 0.5102], ["Br", "2i", 0.2782, 0.832, 0.823], ["Br", "2i", 0.4734, 0.3926, 0.8495]], "relaxed_in": "r²SCAN+rVV10", "starting_structure": "a calculated one from the Materials Project"}, "values": {"sites": {"Pd1": {"Vzz_1e21_V_per_m2": null}, "Pd2": {"Vzz_1e21_V_per_m2": null}, "Pd3": {"Vzz_1e21_V_per_m2": null}, "Pd4": {"Vzz_1e21_V_per_m2": null}, "Te1": {"Vzz_1e21_V_per_m2": 43.3, "asymmetry": 0.43}, "Te2": {"Vzz_1e21_V_per_m2": 25.9, "asymmetry": 0.74}, "Te3": {"Vzz_1e21_V_per_m2": 24.7, "asymmetry": 0.85}, "Br1": {"Vzz_1e21_V_per_m2": -28.0, "asymmetry": 0.25, "Vzz_axis": "at 85° to its shortest bond (to Pd)", "isotope": "79Br", "quadrupole_coupling_size_MHz": 209, "highest_NQR_line_MHz": 106}, "Br2": {"Vzz_1e21_V_per_m2": -31.8, "asymmetry": 0.21, "Vzz_axis": "at 86° to its shortest bond (to Pd)", "isotope": "79Br", "quadrupole_coupling_size_MHz": 238, "highest_NQR_line_MHz": 120}, "Br3": {"Vzz_1e21_V_per_m2": -30.0, "asymmetry": 0.65, "Vzz_axis": "at 87° to its shortest bond (to Pd)", "isotope": "79Br", "quadrupole_coupling_size_MHz": 224, "highest_NQR_line_MHz": 119}, "Br4": {"Vzz_1e21_V_per_m2": -26.7, "asymmetry": 0.19, "Vzz_axis": "at 87° to its shortest bond (to Pd)", "isotope": "79Br", "quadrupole_coupling_size_MHz": 199, "highest_NQR_line_MHz": 100}}}, "ground_state": {"method": "r²SCAN+rVV10", "program": "dft", "energy_above_hull_meV_per_atom": 0, "magnetic_order": "none"}, "notes_on_the_results": {"notes": ["In 10²¹ V/m², Vzz comes out as −9.65 (asymmetry 0.67) at Pd1, −6.57 (asymmetry 0.47) at Pd2, −5.24 (asymmetry 0.82) at Pd3 and +5.32 (asymmetry 0.15) at Pd4. That isn't given as a value, since it's what is left of large parts that cancel, on which our codes have disagreed.", "By Löwdin's projections, Br1's p orbital along the axis of Vzz holds 1.94 electrons, and the two across it 1.73 each on average; Br2's p orbital along the axis of Vzz holds 1.96 electrons, and the two across it 1.71 each on average; Br3's p orbital along the axis of Vzz holds 1.95 electrons, and the two across it 1.72 each on average. These counts move charge from anions to cations, so they compare only between sites with like neighbours, and to about 0.03 electron. In our tests such counts followed large changes of a gradient, but not always those of about 10%.", "Where the asymmetry is near 1, Vzz's sign and axis say little.", "The remaining notes are on the crystal's structure and ground state.", "In our tests on compounds of Rh, Ir, Pd, Pt or Au with oxygen or a halogen, so narrow a gap in r²SCAN+rVV10 was typically 45 to 65% narrower than HSE06's, which may itself be too wide."]}, "run_times": {"this_property": ["r²SCAN+rVV10 single point with electric field gradients (22 atoms, 72 k-points): 34 s on 16 vCPUs (AMD EPYC).", "r²SCAN+rVV10 single point (22 atoms, 72 k-points): 39 s on 16 vCPUs (AMD EPYC).", "Together these used 19 vCPU-minutes."]}}